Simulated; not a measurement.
{"formula": "Ca6Ag3Ge5", "space_group": "Cm", "property": "surface energy and work function", "of": {"face": "(0 1 0)", "termination": "Ca6Ag3Ge5, with Ca6Ag3Ge5 at 2.27 Å beneath it as cut"}, "method": {"name": "r²SCAN on a slab", "program": "dft", "known_error": "In our r²SCAN tests, work functions were 0.2 eV too low on average and up to 0.7 (37 faces of 16 crystals), and five elements' mean surface energies within 21% of measurement; compounds' are untested."}, "notes": ["The surface stress is rough: in our test on one face of a metal, it went from 0.8 to 1.9 N/m with the mesh and the thickness.", "The cut breaks 19.1 Ca–Ge (3.09 to 3.34 Å), 8.2 Ca–Ag (3.09 to 3.29 Å), 5.5 Ca–Ca (3.90 to 3.98 Å), 1.4 Ag–Ag (2.75 Å) and 1.4 Ag–Ge (2.62 Å) bonds per nm², for the two new faces together.", "The slab is bare and stoichiometric. A learned potential (PET-OMat) chose its cut and starting positions, from which r²SCAN relaxed it. A reconstruction may have been missed, and no other thickness was tried."], "values": {"surface_energy_J_per_m2": 1.05, "work_function_eV": 3.54, "tensile_surface_stress_averaged_over_directions_N_per_m": 0.3, "outer_atoms_move_out_from_slab_middle_A": {"Ag": {"least": -0.18, "greatest": 0.1}, "Ge": {"least": -0.18, "greatest": 0.2}, "Ca": {"least": -0.18, "greatest": 0.03}}}, "structure": {"cell": {"a": 10.859, "b": 4.53, "c": 14.351, "beta": 109.88}, "sites": [["Ca", "2a", 0, 0, 0], ["Ca", "2a", 0.064, 0, 0.5397], ["Ca", "2a", 0.1372, 0, 0.3029], ["Ca", "2a", 0.2053, 0, 0.8467], ["Ca", "2a", 0.3414, 0, 0.1498], ["Ca", "2a", 0.8642, 0, 0.6977], ["Ag", "2a", 0.3674, 0, 0.5322], ["Ag", "2a", 0.7206, 0, 0.4649], ["Ag", "2a", 0.8473, 0, 0.3101], ["Ge", "2a", 0.4649, 0, 0.3779], ["Ge", "2a", 0.4987, 0, 0.8494], ["Ge", "2a", 0.5749, 0, 0.6992], ["Ge", "2a", 0.6291, 0, 0.1488], ["Ge", "2a", 0.7089, 0, 0.9992]], "relaxed_in": "r²SCAN", "starting_structure": "a calculated one from the Materials Project", "slab": {"atoms": 70, "thickness_A": 11.3, "surface_cell": {"a": 10.86, "b": 14.35, "gamma": 109.9}}}, "ground_state": {"method": "r²SCAN", "program": "dft", "energy_above_hull_meV_per_atom": 0, "magnetic_order": "none"}, "run_times": {"this_property": ["The learned potential PET-OMat, first guess at the structure, which DFT may not use (14 atoms): 13 s on 4 vCPUs (AMD EPYC).", "The learned potential PET-OMat, screening and relaxations of candidate slabs, 3 runs (at most 112 atoms): from 35 s (1 face) to 4.3 min (15 faces) on 16 vCPUs (Intel Xeon), summing to 5.5 min.", "r²SCAN relaxation in a fixed cell, 4 runs (cell with vacuum): from 28 s (14 atoms, 64 k-points, 4 steps) to 4.9 min (70 atoms, 12 k-points, 6 steps) on 16 vCPUs (Intel Xeon), summing to 7.5 min.", "r²SCAN single point, 7 runs: from 28 s (14 atoms, 144 k-points, cell with vacuum) to 4.0 min (70 atoms, 20 k-points, cell with vacuum) on 16 vCPUs (Intel Xeon), summing to 14 min.", "Together these used 7.1 vCPU-hours.", "These runs were for 4 cuts of its faces together."]}}